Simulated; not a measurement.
{"formula": "Mg2CoIn8", "space_group": "P4/mmm", "property": "electric field gradients and quadrupole couplings", "method": {"name": "r²SCAN", "program": "dft", "known_error": "In our tests on 74 crystals, none a known magnet or with a U, 83 quadrupole couplings lay typically 10% from the measured ones, but small ones can be far off, and in four salts with nearly degenerate d orbitals Fe's Mössbauer splittings were mostly 1.6 to 3 times too large."}, "notes": ["The gradients are for atoms at rest. Vzz is the tensor's principal value of largest size. A coupling is the size of eQVzz/h, for the isotope's tabulated quadrupole moment Q (Stone, IAEA, INDC(NDS)-0833, 2021). A site's number counts its element's sites in the structure's order.", "Spin–orbit coupling is left out, which can move the gradients at and beside In. In our tests it moved some heavy elements' by next to nothing, and Bi's in Bi₂Se₃ by over half.", "The gradients are those of the magnetic state, whose order, uneven filling of the orbitals or slight distortion can give a site a gradient or an asymmetry that the structure's symmetry forbids. Where it makes a site's atoms differ, the largest is given. An NQR line leaves out the hyperfine field of that order, which would split it.", "The remaining notes are on the crystal's structure and ground state.", "r²SCAN puts the magnetic metals Cr, Fe and Co too low in energy beside many of their compounds, so one that has been made can seem unstable, most of all where that element is among its competing phases.", "r²SCAN can give a metal moments that are too large, or that the real one lacks, and can choose the wrong order."], "caution": "Some of these results are doubtful; see the notes after them.", "structure": {"cell": {"a": 4.475, "c": 12.478}, "sites": [["Mg", "2g", 0, 0, 0.3067], ["Co", "1a", 0, 0, 0], ["In", "2e", 0, 0.5, 0.5], ["In", "2h", 0.5, 0.5, 0.3059], ["In", "4i", 0, 0.5, 0.1198]], "relaxed_in": "r²SCAN", "starting_structure": "a calculated one from the Alexandria database"}, "values": {"sites": {"Mg": {"Vzz_1e21_V_per_m2": 0.53, "asymmetry": 0.0, "isotope": "25Mg", "quadrupole_coupling_size_MHz": 2.53, "highest_NQR_line_MHz": 0.759}, "Co": {"Vzz_1e21_V_per_m2": 1.15, "asymmetry": 0.0, "isotope": "59Co", "quadrupole_coupling_size_MHz": 11.7, "highest_NQR_line_MHz": 2.5}, "In1": {"Vzz_1e21_V_per_m2": -3.59, "asymmetry": 0.01, "Vzz_axis": "at right angles to c", "isotope": "115In", "quadrupole_coupling_size_MHz": 67.0, "highest_NQR_line_MHz": 11.2}, "In2": {"Vzz_1e21_V_per_m2": 2.96, "asymmetry": 0.0, "Vzz_axis": "along c", "isotope": "115In", "quadrupole_coupling_size_MHz": 55.3, "highest_NQR_line_MHz": 9.22}, "In3": {"Vzz_1e21_V_per_m2": -12.6, "asymmetry": 0.96, "Vzz_axis": "at right angles to c", "isotope": "115In", "quadrupole_coupling_size_MHz": 236, "highest_NQR_line_MHz": 36.2}}}, "ground_state": {"method": "r²SCAN", "program": "dft", "energy_above_hull_meV_per_atom": 50, "magnetic_order": "antiferromagnetic"}, "notes_on_the_results": {"notes": ["By Löwdin's projections, In1's p orbital along the axis of Vzz holds 0.76 electrons, and the two across it 0.66 each on average; In2's p orbital along the axis of Vzz holds 0.65 electrons, and the two across it 0.82 each on average; In3's p orbital along the axis of Vzz holds 0.83 electrons, and the two across it 0.66 each on average. These counts move charge from anions to cations, so they compare only between sites with like neighbours, and to about 0.03 electron. In our tests an imbalance of under 0.2 electron followed the gradient poorly.", "At Mg and Co, a coarser mesh of k-points may change the gradient by up to a quarter, or by 0.04 × 10²¹ V/m² where it is small.", "Where the asymmetry is near 1, Vzz's sign and axis say little."]}, "run_times": {"this_property": ["r²SCAN single point with electric field gradients, 2 runs (22 atoms, spin-polarised): 43 s (192 k-points) and 64 s (384 k-points) on 16 vCPUs (AMD EPYC).", "r²SCAN single point (22 atoms, 192 k-points, spin-polarised): 46 s on 16 vCPUs (AMD EPYC).", "Together these used 41 vCPU-minutes."]}}